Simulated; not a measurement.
{"material": "amorphous As₂₄Se₇₆", "nominal_atomic_percent": {"As": 24.0, "Se": 76.0}, "how_its_cells_were_made": "A learned potential (a NEP) cooled 6 melts of about 100 atoms (starting temperature 1200 K) at 0.7 K/ps, under 0.3 GPa, and another, PET-MAD, annealed them. VASP, in r²SCAN+rVV10 without spin, then relaxed each glass's atoms and volume at 0 K. The melts were cooled under a load, which was chosen to bring six trial glasses near their measured densities. So fast a quench leaves more disorder than a real glass has, and the composition may really crystallise or unmix.", "cell": "Number 1 of 6. One cell's values scatter about the glass's.", "atoms_in_the_cell": {"As": 24, "Se": 76}, "structure": {"method": "A learned potential's quench, last relaxed in r²SCAN+rVV10 by our DFT code.", "cubic_cell_side_angstrom": 14.426, "positions_angstrom": {"As": [[0.18, 7.93, 10.7], [1.37, 13.56, 11.77], [2.21, 3.84, 6.33], [6.12, 9.35, 11.29], [1.15, 8.74, 4.88], [6.02, 2.85, 13.28], [9.2, 8.46, 6.95], [0.47, 0.17, 8.72], [13.09, 7.95, 7.43], [7.76, 14.22, 3.74], [7.17, 2.89, 2.03], [3.27, 6.13, 11.55], [10.57, 12.29, 11.15], [3.28, 10.06, 9.15], [8.97, 8.59, 3.31], [13.69, 7.23, 2.16], [4.57, 1.74, 7.53], [4.65, 5.34, 3.91], [7.7, 6.76, 9.8], [12.04, 1.32, 5.31], [13.66, 4.21, 0.0], [10.51, 11.88, 0.66], [3.42, 11.32, 3.07], [8.02, 1.95, 6.93]], "Se": [[9.2, 5.94, 11.47], [6.34, 3.47, 10.95], [3.8, 5.72, 6.1], [5.03, 11.29, 10.41], [4.96, 5.45, 0.29], [6.65, 0.19, 6.04], [9.09, 11.96, 9.29], [11.72, 3.19, 1.07], [7.0, 5.32, 4.53], [10.49, 7.83, 4.99], [12.67, 6.11, 13.33], [10.02, 14.01, 8.51], [2.73, 5.08, 0.22], [14.01, 12.43, 1.64], [10.54, 10.12, 12.22], [3.71, 10.49, 6.81], [0.18, 6.48, 5.0], [12.24, 10.93, 13.68], [5.56, 10.57, 2.31], [2.85, 12.8, 1.23], [9.62, 7.55, 14.33], [11.87, 12.29, 2.61], [13.99, 10.2, 10.22], [8.31, 1.05, 9.16], [12.09, 9.18, 9.26], [4.87, 8.24, 8.72], [13.82, 9.83, 6.15], [2.36, 13.24, 9.54], [13.62, 2.64, 12.57], [5.29, 6.83, 12.69], [5.29, 0.54, 12.85], [0.46, 9.27, 2.62], [4.51, 8.56, 1.64], [1.18, 11.33, 12.71], [12.75, 4.72, 9.68], [2.8, 3.16, 8.57], [8.18, 2.78, 14.22], [10.77, 8.69, 1.63], [8.24, 9.08, 10.08], [6.0, 14.22, 2.27], [11.4, 4.02, 7.93], [8.91, 1.91, 3.3], [8.89, 6.2, 7.75], [3.32, 11.7, 13.64], [3.92, 6.16, 9.23], [13.86, 14.11, 5.3], [8.99, 11.06, 3.47], [4.03, 13.2, 4.42], [4.06, 7.68, 3.79], [13.4, 3.07, 4.38], [0.79, 1.54, 1.54], [9.28, 11.49, 5.73], [7.05, 8.82, 5.86], [11.77, 4.26, 3.15], [2.52, 12.44, 6.14], [8.66, 3.71, 10.77], [0.77, 7.25, 8.43], [2.36, 8.34, 11.72], [7.85, 5.23, 2.34], [7.05, 11.13, 6.44], [13.65, 14.06, 10.72], [10.5, 14.16, 14.22], [3.57, 2.11, 5.35], [9.01, 13.62, 12.47], [3.77, 1.43, 11.39], [14.28, 7.56, 14.28], [2.89, 1.34, 0.48], [12.16, 1.76, 7.71], [7.46, 8.49, 0.1], [11.73, 3.44, 11.47], [7.02, 10.44, 13.25], [1.0, 5.65, 2.96], [13.51, 13.13, 7.4], [13.85, 0.01, 0.39], [2.58, 2.93, 13.17], [6.25, 3.47, 7.6]]}}, "density": {"method": "The volume that VASP's r²SCAN+rVV10 gave after the learned potential's quench.", "known_error": "It was about 4% under the measured density in 32 chalcogenide glasses and films.", "g_per_cm3": 4.31}, "thermal_conductivity": {"method": "Calculated by the harmonic theory of Allen and Feldman, in r²SCAN+rVV10 without spin, by our plane-wave PAW DFT code. That relaxed the cell's atoms again at its volume, to 0.003 eV/Å, and found its force constants by perturbation theory, at 300 eV and Γ. They were interpolated to 4×4×4 wavevectors. The long-ranged forces of the Born charges are left out in this cell, where the filled and empty levels at that k-point, which may be a defect's, lie within 0.5 eV, and the levels there are smeared by 0.05 eV. A mode's diffusivity sums its couplings to the others by the heat flux, and we gave that sum's delta function a Gaussian's standard deviation of 0.36 meV, which is four spacings of the lower half of the modes. The modes have Bose–Einstein statistics, and the structure is frozen at every temperature. Anharmonicity, the long free paths of sound waves, any electrons' heat and a film's interfaces are left out.", "known_error": "It usually reads low, and it failed its check on changes. For about 35 chalcogenide glasses and films at room temperature, it gave a median of about 0.75 of the measured value, and 0.6 to 1.15 for eight in ten. Most bulk selenides read about 0.7, as did Ge₂Sb₂Te₅, the best-measured film, while one laboratory's films and two Te-rich glasses mostly read high. It followed the changes among bulk Ge–Ga–Se glasses, but among like tellurides it did worse than assuming none. Other temperatures are unchecked, and many such glasses soften or crystallise below 600 K.", "cautions": ["Some of these results are doubtful; see the notes after them."], "at_300_k_w_per_m_k": 0.142, "along_x_y_and_z_at_300_k_w_per_m_k": [0.11, 0.126, 0.191], "by_temperature_w_per_m_k": {"100 K": 0.131, "150 K": 0.137, "200 K": 0.14, "250 K": 0.142, "300 K": 0.142, "400 K": 0.143, "500 K": 0.144, "600 K": 0.144}, "notes_on_the_results": {"cautions": ["In this cell, some interpolated modes away from Γ are imaginary, and are left out."]}}, "run_times": ["r²SCAN+rVV10 relaxation, perturbation theory and Allen–Feldman sums in our DFT code (100 atoms): 1,251 s on 16 vCPUs (AMD EPYC)."]}